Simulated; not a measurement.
{"formula": "Ba2TiMoO6", "space_group": "I4/mmm", "property": "relaxed structure and formation energy", "method": {"name": "r²SCAN+U (U = 1.4 eV on Ti and 2.7 eV on Mo)", "program": "dft", "known_error": "On oxides and halides with a U in our tests, it missed measured formation enthalpies by 0.03 eV per atom and volumes by 1% on average. Its competing phases and elements may have used any of our builds. Put on one zero, their energies agreed within 0.13 meV per atom in nine of ten, but about one magnetic run in fifty ended in another state."}, "notes": ["A learned potential took the relaxation's first steps, and DFT finished it. No distortion of lower symmetry was looked for, except any that an order of spins or orbitals brings, so the crystal may be unstable against one.", "The hull is built from a list of measured and predicted phases of these elements, in the same method. Most of those were relaxed by a learned potential and then loosely by DFT, which in a few left the potential's cell as it was.", "The energies of the metals with a U, and of O₂, F₂ and Cl₂, each have a shift that is fitted to measured formation enthalpies.", "A label such as O1 counts that element's sites, in the structure's order.", "The formation energy is relative to bcc Ba, Ti's fitted energy, Mo's fitted energy and O₂'s fitted energy.", "Our list of phases has no other structure of this formula, so none was compared.", "Its gap is called direct or indirect in the zone of the magnetic cell, which is twice as large as the crystal's primitive cell and folds its bands.", "The gap in r²SCAN+U may be too narrow, but a U on Mo or W can also open a gap in a crystal that is really a metal.", "r²SCAN+U can choose the wrong magnetic order, or give one to a crystal that really has none.", "With a U, an order of the d orbitals can distort a crystal far more than it really does."], "caution": "Some of these results are doubtful; see the notes after them.", "values": {"formation_energy_eV_per_atom": -3.02, "energy_above_hull_meV_per_atom": 6, "band_gap_eV": 0.41, "gap_is_direct": false, "least_direct_gap_eV": 0.43, "density_g_per_cm3": 6.47, "volume_Å3_per_atom": 13.2, "magnetic_order": "antiferromagnetic", "kind_of_order_is_decided_in_this_method": true, "net_moment_μB_per_formula_unit": 0.0, "dimensions_of_bonding": 3, "is_polar": false, "nearest_neighbours_Å": {"Ti–O": 1.97, "Mo–O": 2.02, "Ba–O": 2.84}, "neighbours": {"Ba": "12 O (4 at 2.84 and 8 at 2.87 Å) [BaO₁₂ cuboctahedron]", "Ti": "6 O (2 at 1.97 and 4 at 2.00 Å) [TiO₆ octahedron]", "Mo": "6 O (4 at 2.02 and 2 at 2.12 Å) [MoO₆ octahedron]", "O1": "1 Ti at 1.97 Å, 1 Mo at 2.12 Å (Ti–O–Mo 180°) and 4 Ba at 2.84 Å", "O2": "1 Ti at 2.00 Å, 1 Mo at 2.02 Å (Ti–O–Mo 180°) and 4 Ba at 2.87 Å"}, "shortest_distances_of_other_pairs_Å": {"Ba–Ti": 3.5, "Ba–Mo": 3.5}, "lowest_mixture_of_other_formulas": [{"formula": "Ba3TiMo2O9", "space_group": "C2", "share_of_atoms": 0.75, "formation_energy_eV_per_atom": -2.898, "structure_is_by_analogy": true}, {"formula": "BaTiO3", "space_group": "R3m", "share_of_atoms": 0.25, "formation_energy_eV_per_atom": -3.412, "structure_is_from": "the Materials Project"}], "energy_above_that_mixture_meV_per_atom": 6}, "structure": {"cell": {"a": 5.681, "c": 8.179}, "sites": [["Ba", "4d", 0, 0.5, 0.25], ["Ti", "2a", 0, 0, 0], ["Mo", "2b", 0, 0, 0.5], ["O", "4e", 0, 0, 0.241], ["O", "8h", 0.2487, 0.2487, 0]], "relaxed_in": "r²SCAN+U (U = 1.4 eV on Ti and 2.7 eV on Mo)", "before_relaxation": {"source": "a calculated one from the Open Quantum Materials Database", "space_group": "Fm-3m", "cell": {"a": 8.074}, "sites": [["Ba", "8c", 0.25, 0.25, 0.25], ["Ti", "4a", 0, 0, 0], ["Mo", "4b", 0.5, 0.5, 0.5], ["O", "24e", 0.2504, 0, 0]]}}, "notes_on_the_results": {"notes": ["The crystal's relaxation began in space group Fm-3m with 10 atoms in the primitive cell, and didn't keep that symmetry.", "Through its 12 O, Ba shares faces with 6 Ba, 4 Ti and 4 Mo, and corners with 12 Ba. Through its 6 O, Ti shares faces with 8 Ba, and corners with 6 Mo. Through its 6 O, Mo shares faces with 8 Ba, and corners with 6 Ti.", "Occupations of the d shells' natural orbitals, out of 1 for each spin, with U = 2.7 eV on Mo and 1.4 eV on Ti: Ti, 0.28, 0.27, 0.21 × 2, 0.16 in both spins; Mo, majority 0.96 × 2, 0.37, 0.33, 0.30 and minority 0.33, 0.31, 0.23, 0.20 × 2.", "The electrons with a U may settle in several states, and this is the lowest that a search found in this cell. The orbitals with a U have less symmetry than the starting structure, and the atoms were free to follow."]}, "run_times": {"relaxation_and_ground_state": ["The learned potential PET-MAD, first guess at the structure, which DFT may not use (10 atoms): 14 s on 4 vCPUs (AMD EPYC).", "r²SCAN+U single point, 21 runs: from 6 s (10 atoms, 4×4×4 k-mesh, spin-polarised) to 67 s (20 atoms, 108 k-points, spin-polarised, light settings) on 4 vCPUs (AMD EPYC), summing to 5.5 min.", "r²SCAN+U single point, 5 runs (spin-polarised): from 14 s (20 atoms, 108 k-points, light settings) to 55 s (40 atoms, 64 k-points, light settings) on 16 vCPUs (AMD EPYC), summing to 2.4 min.", "r²SCAN+U search for the lowest filling of the orbitals, 4 runs (spin-polarised, light settings): from 22 s (20 atoms, 18 k-points) to 84 s (10 atoms, 3×3×3 k-mesh) on 4 vCPUs (AMD EPYC), summing to 3.8 min.", "r²SCAN+U single point, 3 runs (10 atoms, spin-polarised): from 11 s (4×4×4 k-mesh) to 13 s (75 k-points) on 4 vCPUs (AMD EPYC), summing to 36 s.", "r²SCAN+U relaxation, 9 runs (spin-polarised): from 10 s (10 atoms, 7×7×7 k-mesh, 2 steps) to 68 s (20 atoms, 150 k-points, 8 steps) on 16 vCPUs (AMD EPYC), summing to 5.8 min.", "r²SCAN+U single point with band energies, 3 runs (20 atoms, 150 k-points, spin-polarised): from 13 s (bands at 30 k-points) to 20 s (bands at 79 k-points) on 16 vCPUs (AMD EPYC), summing to 46 s.", "Together these used 3.1 vCPU-hours."]}}